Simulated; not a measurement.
{"series": "on several surfaces: first SiF₄ dissociates at its bond to F; and in this step the two parts join again and leave", "what_changes": "the surface", "about": "These values are gathered from the members' own records, and the series may have further members that aren't given here. A pair of members is compared in the methods that have both. The methods disagree on it if two put it in opposite orders, each by more than any stated margin, and it's otherwise too close to tell if one is within that margin. Signs are counted likewise. A percentage is null where the mean size is within the margin. Agreement between methods doesn't show that they're right.", "quantities": [{"quantity": "the barrier from the lowest earlier minimum on the surface to the saddle, in eV", "methods_and_checks": [{"for": ["bare Al(111)", "bare Cu(111)", "bare Ir(111)", "bare Mo(110)", "bare Pt(111)", "bare Ru(0001)", "bare Ta(110)", "bare W(110)"], "about": "Plane-wave PAW DFT on slabs in the DFT code, with no zero-point terms. A learned potential proposed the structures, r²SCAN+rVV10 converged them, and any other method is a single point on those. This sort of step hasn't been checked against measurements. Where 17 of our saddles' energies from the gas were set against experiments, mostly for small molecules on silicon and metals, r²SCAN+rVV10 was off by 0.38 eV on average (70% of their mean size), and too low in 16. On the same structures the error was 0.30 eV (55%) in rev-vdW-DF2, 0.28 eV (51%) in RPBE. RPBE has no dispersion term, so can put a state that dispersion binds, as it does a large adsorbed molecule, far too high. The methods' agreement is therefore also counted without it."}, {"for": ["bare Co(0001)"], "about": "Plane-wave PAW DFT on slabs in the DFT code, with no zero-point terms. A learned potential proposed the structures, r²SCAN+rVV10 converged them, and any other method is a single point on those. This sort of step hasn't been checked against measurements. Where 17 of our saddles' energies from the gas were set against experiments, mostly for small molecules on silicon and metals, r²SCAN+rVV10 was off by 0.38 eV on average (70% of their mean size), and too low in 16. On the same structures the error was 0.30 eV (55%) in rev-vdW-DF2, 0.28 eV (51%) in RPBE. The methods' agreement is therefore also counted without them."}], "members": [{"member": "bare Al(111)", "note": "Its value was withheld."}, {"member": "bare Co(0001)", "note": "Its own record lists a doubt.", "r²SCAN+rVV10": 0.72, "rev-vdW-DF2": 0.57, "RPBE": 0.55}, {"member": "bare Cu(111)", "note": "Its own record lists a doubt. No saddle was sought for its molecule's release from the metal.", "r²SCAN+rVV10": 0.34, "rev-vdW-DF2": 0.26, "RPBE": 0.33}, {"member": "bare Ir(111)", "r²SCAN+rVV10": 0.39, "rev-vdW-DF2": 0.39, "RPBE": 0.42}, {"member": "bare Mo(110)", "note": "Its own record lists a doubt. No saddle was sought for its molecule's release from the metal.", "r²SCAN+rVV10": 0.72, "rev-vdW-DF2": 0.68, "RPBE": 0.73}, {"member": "bare Pt(111)", "note": "Its own record lists a doubt. No saddle was sought for its molecule's release from the metal.", "r²SCAN+rVV10": 0.13, "rev-vdW-DF2": 0.11, "RPBE": 0.17}, {"member": "bare Ru(0001)", "note": "Its own record lists a doubt. No saddle was sought for its molecule's release from the metal.", "r²SCAN+rVV10": 0.32, "rev-vdW-DF2": 0.28, "RPBE": 0.32}, {"member": "bare Ta(110)", "note": "Its value was withheld."}, {"member": "bare W(110)", "note": "Only a part of the step has a saddle."}], "agreement": {"margin": 0.03, "rev-vdW-DF2 against r²SCAN+rVV10": {"on_each_member's_sign": {"agree": 6, "disagree": 0}, "on_each_pair's_order": {"agree": 13, "disagree": 0, "too_close_to_tell": 2}, "mean_difference": -0.055, "mean_absolute_difference_as_percent_of_the_mean_size": 12.6, "mean_absolute_difference_in_changes_between_members_as_percent_of_their_mean_size": 22.1}, "RPBE against r²SCAN+rVV10": {"on_each_member's_sign": {"agree": 6, "disagree": 0}, "on_each_pair's_order": {"agree": 13, "disagree": 0, "too_close_to_tell": 2}, "mean_difference": -0.0167, "mean_absolute_difference_as_percent_of_the_mean_size": 9.9, "mean_absolute_difference_in_changes_between_members_as_percent_of_their_mean_size": 28.1}}}, {"quantity": "the largest rise on the whole way from the reactants to the products, any desorption included, in eV", "methods_and_checks": [{"for": ["bare Al(111)", "bare Cu(111)", "bare Ir(111)", "bare Mo(110)", "bare Pt(111)", "bare Ru(0001)", "bare Ta(110)", "bare W(110)"], "about": "Plane-wave PAW DFT on slabs in the DFT code, with no zero-point terms. A learned potential proposed the structures, r²SCAN+rVV10 converged them, and any other method is a single point on those. This sort of step hasn't been checked against measurements. Where 17 of our saddles' energies from the gas were set against experiments, mostly for small molecules on silicon and metals, r²SCAN+rVV10 was off by 0.38 eV on average (70% of their mean size), and too low in 16. On the same structures the error was 0.30 eV (55%) in rev-vdW-DF2, 0.28 eV (51%) in RPBE. RPBE has no dispersion term, so can put a state that dispersion binds, as it does a large adsorbed molecule, far too high. The methods' agreement is therefore also counted without it."}, {"for": ["bare Co(0001)"], "about": "Plane-wave PAW DFT on slabs in the DFT code, with no zero-point terms. A learned potential proposed the structures, r²SCAN+rVV10 converged them, and any other method is a single point on those. This sort of step hasn't been checked against measurements. Where 17 of our saddles' energies from the gas were set against experiments, mostly for small molecules on silicon and metals, r²SCAN+rVV10 was off by 0.38 eV on average (70% of their mean size), and too low in 16. On the same structures the error was 0.30 eV (55%) in rev-vdW-DF2, 0.28 eV (51%) in RPBE. The methods' agreement is therefore also counted without them."}], "members": [{"member": "bare Al(111)", "note": "Its value was withheld."}, {"member": "bare Co(0001)", "note": "Its own record lists a doubt.", "r²SCAN+rVV10": 0.72, "rev-vdW-DF2": 0.57, "RPBE": 0.55}, {"member": "bare Cu(111)", "note": "Its own record lists a doubt. No saddle was sought for its molecule's release from the metal.", "r²SCAN+rVV10": 0.34, "rev-vdW-DF2": 0.26, "RPBE": 0.33}, {"member": "bare Ir(111)", "r²SCAN+rVV10": 0.39, "rev-vdW-DF2": 0.39, "RPBE": 0.42}, {"member": "bare Mo(110)", "note": "Its own record lists a doubt. No saddle was sought for its molecule's release from the metal.", "r²SCAN+rVV10": 1.46, "rev-vdW-DF2": 1.21, "RPBE": 0.73}, {"member": "bare Pt(111)", "note": "Its own record lists a doubt. No saddle was sought for its molecule's release from the metal.", "r²SCAN+rVV10": 0.13, "rev-vdW-DF2": 0.11, "RPBE": 0.17}, {"member": "bare Ru(0001)", "note": "Its own record lists a doubt. No saddle was sought for its molecule's release from the metal.", "r²SCAN+rVV10": 0.46, "rev-vdW-DF2": 0.28, "RPBE": 0.32}, {"member": "bare Ta(110)", "note": "Its value was withheld."}, {"member": "bare W(110)", "note": "Its own record lists a doubt. No saddle was sought for its molecule's release from the metal.", "r²SCAN+rVV10": 1.34, "rev-vdW-DF2": 1.04, "RPBE": 0.64}], "agreement": {"margin": 0.03, "rev-vdW-DF2 against r²SCAN+rVV10": {"on_each_member's_sign": {"agree": 7, "disagree": 0}, "on_each_pair's_order": {"agree": 19, "disagree": 1, "too_close_to_tell": 1}, "mean_difference": -0.14, "mean_absolute_difference_as_percent_of_the_mean_size": 20.2, "mean_absolute_difference_in_changes_between_members_as_percent_of_their_mean_size": 23.1}, "RPBE against r²SCAN+rVV10": {"on_each_member's_sign": {"agree": 7, "disagree": 0}, "on_each_pair's_order": {"agree": 19, "disagree": 1, "too_close_to_tell": 1}, "mean_difference": -0.24, "mean_absolute_difference_as_percent_of_the_mean_size": 37.6, "mean_absolute_difference_in_changes_between_members_as_percent_of_their_mean_size": 62.2}}}, {"quantity": "the reaction energy, in eV", "methods_and_checks": [{"for": ["bare Al(111)", "bare Cu(111)", "bare Ir(111)", "bare Mo(110)", "bare Pt(111)", "bare Ru(0001)", "bare Ta(110)", "bare W(110)"], "about": "Plane-wave PAW DFT on slabs in the DFT code, with no zero-point terms. A learned potential proposed the structures, r²SCAN+rVV10 converged them, and any other method is a single point on those. This sort of step hasn't been checked against measurements. Where 17 of our saddles' energies from the gas were set against experiments, mostly for small molecules on silicon and metals, r²SCAN+rVV10 was off by 0.38 eV on average (70% of their mean size), and too low in 16. On the same structures the error was 0.30 eV (55%) in rev-vdW-DF2, 0.28 eV (51%) in RPBE. RPBE has no dispersion term, so can put a state that dispersion binds, as it does a large adsorbed molecule, far too high. The methods' agreement is therefore also counted without it."}, {"for": ["bare Co(0001)"], "about": "Plane-wave PAW DFT on slabs in the DFT code, with no zero-point terms. A learned potential proposed the structures, r²SCAN+rVV10 converged them, and any other method is a single point on those. This sort of step hasn't been checked against measurements. Where 17 of our saddles' energies from the gas were set against experiments, mostly for small molecules on silicon and metals, r²SCAN+rVV10 was off by 0.38 eV on average (70% of their mean size), and too low in 16. On the same structures the error was 0.30 eV (55%) in rev-vdW-DF2, 0.28 eV (51%) in RPBE. The methods' agreement is therefore also counted without them."}], "members": [{"member": "bare Al(111)", "note": "Its own record lists a doubt. No saddle was sought for its molecule's release from the metal.", "r²SCAN+rVV10": 0.08, "rev-vdW-DF2": 0.24, "RPBE": -0.34}, {"member": "bare Co(0001)", "note": "Its own record lists a doubt.", "r²SCAN+rVV10": 0.38, "rev-vdW-DF2": -0.05, "RPBE": -0.86}, {"member": "bare Cu(111)", "note": "Its own record lists a doubt. No saddle was sought for its molecule's release from the metal.", "r²SCAN+rVV10": -0.48, "rev-vdW-DF2": -0.84, "RPBE": -1.56}, {"member": "bare Ir(111)", "rev-vdW-DF2": -0.45, "RPBE": -1.18}, {"member": "bare Mo(110)", "note": "Its own record lists a doubt. No saddle was sought for its molecule's release from the metal.", "r²SCAN+rVV10": 1.46, "rev-vdW-DF2": 1.21, "RPBE": 0.34}, {"member": "bare Pt(111)", "note": "Its own record lists a doubt. No saddle was sought for its molecule's release from the metal.", "r²SCAN+rVV10": -0.61, "rev-vdW-DF2": -0.86, "RPBE": -1.56}, {"member": "bare Ru(0001)", "note": "Its own record lists a doubt. No saddle was sought for its molecule's release from the metal.", "r²SCAN+rVV10": 0.46, "rev-vdW-DF2": 0.15, "RPBE": -0.75}, {"member": "bare Ta(110)", "note": "Its own record lists a doubt. No saddle was sought for its molecule's release from the metal. The program warned of one of its states in rev-vdW-DF2.", "r²SCAN+rVV10": 2.32, "rev-vdW-DF2": 1.81, "RPBE": 0.99}, {"member": "bare W(110)", "note": "Its own record lists a doubt. No saddle was sought for its molecule's release from the metal.", "r²SCAN+rVV10": 1.34, "rev-vdW-DF2": 1.04, "RPBE": 0.13}]}]}